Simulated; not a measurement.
{"formula": "FeMo2Se4", "space_group": "P-1", "property": "Mössbauer parameters", "of": {"nucleus": "57Fe"}, "method": {"name": "r²SCAN", "program": "dft", "known_error": "In our tests its isomer shifts missed 37 measured ones by 0.07 mm/s on average, and its splittings were typically a quarter off, but far more in FeSi, FeP and FeSe and where d orbitals are nearly degenerate."}, "notes": ["The parameters are for atoms at rest. Velocities are for the γ ray of 14.41 keV. The splitting has the sign of eQVzz, for the excited level's tabulated quadrupole moment Q of +160 mb (Stone, IAEA, INDC(NDS)-0833, 2021).", "The isomer shift is against α-iron, at room temperature, from the density at the nucleus by a straight line that is fitted to the measured shifts of 37 sites.", "The remaining notes are on the crystal's structure and ground state.", "r²SCAN puts the magnetic metals Cr, Fe and Co too low in energy beside many of their compounds, so this crystal's energy above the hull may be too high."], "caution": "The crystal's structure or ground state is in some doubt; see the notes after the results.", "structure": {"cell": {"a": 6.612, "b": 6.618, "c": 6.714, "alpha": 92.64, "beta": 93.74, "gamma": 94.28}, "sites": [["Fe", "2i", 0.0538, 0.4078, 0.2408], ["Mo", "2i", 0.0839, 0.7631, 0.446], ["Mo", "2i", 0.2631, 0.463, 0.5926], ["Se", "2i", 0.1115, 0.3042, 0.8905], ["Se", "2i", 0.2313, 0.1348, 0.3735], ["Se", "2i", 0.2626, 0.7933, 0.7885], ["Se", "2i", 0.3679, 0.6172, 0.2646]], "relaxed_in": "r²SCAN", "starting_structure": "a guess, made by putting other elements into another crystal's structure, and relaxing or resizing it with learned potentials"}, "values": {"sites": {"Fe": {"isomer_shift_mm_per_s": 0.28, "quadrupole_splitting_mm_per_s": 0.39, "Vzz_1e21_V_per_m2": 2.3, "asymmetry": 0.36, "Vzz_axis": "towards a neighbouring Se"}}}, "ground_state": {"method": "r²SCAN", "program": "dft", "energy_above_hull_meV_per_atom": 106, "magnetic_order": "none"}, "notes_on_the_results": {"notes": ["By Löwdin's projections, Fe's d orbitals hold 6.92 electrons, and dxy + dx²−y² − (dxz + dyz)/2 − dz² is +0.04, with z along the axis of Vzz. These counts move charge from anions to cations, so they compare only between sites with like neighbours, and to about 0.03 electron. A positive imbalance makes Vzz more positive, but uneven p orbitals, which aren't counted, often outweigh it.", "The remaining notes are on the crystal's structure and ground state.", "In r²SCAN, a gap as narrow as this crystal's is often half the real one, or less."]}, "run_times": {"this_property": ["r²SCAN single point with electric field gradients (14 atoms, 144 k-points): 23 s on 16 vCPUs (AMD EPYC).", "r²SCAN single point (14 atoms, 144 k-points): 30 s on 16 vCPUs (AMD EPYC).", "Together these used 14 vCPU-minutes."]}}